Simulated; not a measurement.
{"formula": "NH4Be2(BO3)F2", "space_group": "R3", "property": "Seebeck coefficient against doping and temperature", "of": {"carriers": "holes"}, "method": {"name": "Boltzmann equation at a constant relaxation time, on r²SCAN's bands with spin–orbit coupling and without rVV10", "program": "The DFT code and BoltzTraP2 26.3.1", "known_error": "In our only tests with gaps over 1 eV in r²SCAN, on three oxides and TiCoSb, whose gaps reach 2.2 eV, it fell short of all 14 measured coefficients, typically by a third."}, "notes": ["BoltzTraP2 interpolated the bands from 134 k-points that symmetry leaves distinct, and misses further points near the edges by about 1 meV.", "Each mass is that of one parabolic band with as many holes and the same conductivity or Seebeck coefficient.", "While one sign of carrier conducts, the coefficient depends on how the relaxation time changes with energy, and not on its length. The second set of values has scattering in proportion to the density of states, which in doped crystals missed measurements by more, nearly always falling short, and sometimes had the wrong sign.", "Doping only moves the Fermi level in the static crystal's bands, which is crude at 10²¹ per cm³. Phonon drag and polarons are left out, and whether the crystal can be so doped or so heated isn't calculated.", "The remaining notes are on the crystal's structure and ground state.", "The gap in r²SCAN+rVV10 is typically 20 to 30% too narrow, by our tests."], "caution": "Some of these results are doubtful; see the notes after them.", "values": {"net_doping_per_cm3": [1e+18, 1e+19, 1e+20, 1e+21], "seebeck_coefficient_microvolt_per_K": {"300 K": [726, 528, 331, 142], "600 K": [805, 607, 409, 215], "900 K": [851, 652, 454, 258]}, "seebeck_coefficient_with_scattering_by_density_of_states_microvolt_per_K": {"300 K": [663, 465, 273, 103], "600 K": [755, 557, 359, 167], "900 K": [810, 612, 414, 219]}, "seebeck_coefficient_by_axis_microvolt_per_K": {"a": {"300 K": [727, 529, 332, 143], "600 K": [805, 606, 408, 214], "900 K": [850, 651, 453, 257]}, "c": {"300 K": [669, 471, 278, 139], "600 K": [836, 638, 442, 263], "900 K": [888, 689, 492, 297]}}, "conductivity_over_relaxation_time_1e18_per_ohm_m_s": {"300 K": [0.0072, 0.072, 0.71, 6.4], "600 K": [0.0049, 0.049, 0.48, 4.4], "900 K": [0.0035, 0.035, 0.34, 3.2]}, "conductivity_over_relaxation_time_by_axis_1e18_per_ohm_m_s": {"a": {"300 K": [0.011, 0.11, 1.0, 9.5], "600 K": [0.0072, 0.072, 0.71, 6.5], "900 K": [0.0051, 0.051, 0.51, 4.8]}, "c": {"300 K": [0.00041, 0.0041, 0.038, 0.24], "600 K": [0.00026, 0.0026, 0.025, 0.24], "900 K": [0.00022, 0.0022, 0.022, 0.21]}}, "fermi_level_below_the_valence_band_top_eV": {"300 K": [-0.15, -0.09, -0.03, 0.04], "600 K": [-0.37, -0.25, -0.13, -0.01], "900 K": [-0.62, -0.44, -0.26, -0.08]}, "conductivity_mass_in_electron_masses": {"300 K": [3.9, 3.9, 4.0, 4.4], "600 K": [5.8, 5.8, 5.8, 6.4], "900 K": [8.1, 8.1, 8.2, 8.7]}, "seebeck_mass_in_electron_masses": {"300 K": [6.1, 6.1, 6.0, 5.7], "600 K": [5.6, 5.6, 5.6, 5.5], "900 K": [5.3, 5.3, 5.3, 5.2]}, "highest_power_factor_over_relaxation_time_1e10_W_per_m_K2_s": {"300 K": 14, "600 K": 21, "900 K": 22}, "doping_at_that_power_factor_per_cm3": {"300 K": 7e+20, "600 K": 1e+21, "900 K": 1e+21}, "seebeck_coefficient_at_that_power_factor_microvolt_per_K": {"300 K": 173, "600 K": 215, "900 K": 258}, "gap_of_these_bands_eV": 6.77}, "structure": {"cell": {"a": 4.439, "c": 18.847}, "sites": [["N", "3a", 0, 0, 0], ["H", "3a", 0, 0, 0.0538], ["H", "9b", 0.08, 0.5424, 0.6493], ["Be", "3a", 0, 0, 0.1939], ["Be", "3a", 0, 0, 0.8011], ["B", "3a", 0, 0, 0.4986], ["O", "9b", 0.025, 0.6679, 0.1653], ["F", "3a", 0, 0, 0.2762], ["F", "3a", 0, 0, 0.7213]], "relaxed_in": "r²SCAN+rVV10", "starting_structure": "a calculated one from the Open Quantum Materials Database"}, "ground_state": {"method": "r²SCAN+rVV10", "program": "dft", "energy_above_hull_meV_per_atom": 0, "magnetic_order": "none"}, "notes_on_the_results": {"notes": ["The bands have a gap of 6.77 eV, against a gap of 6.78 eV without spin–orbit coupling. Without spin–orbit coupling the ground state has a narrower gap, of 6.66 eV, but these bands' own was kept.", "Within 0.3 eV of their top, the valence bands have maxima at the zone-boundary point k = (0, 0, 1.5) (one valley, shared by 2 bands). Here k is in the reciprocal axes of the conventional cell. Valleys with a barrier of under 15 meV between them count as one.", "The values without an axis are for grains of all orientations side by side. It can conduct under 5% as well along c as it does at best, so the coefficient there is of little use.", "The highest power factor is sought among the dopings of 10¹⁷ to 10²¹ per cm³ that give the coefficient the carriers' own sign, and leave the Fermi level within 0.5 eV of the gap. At 600 and 900 K it is still rising at one of those limits."]}, "run_times": {"this_property": ["r²SCAN single point, 2 runs (13 atoms): 3 s (81 k-points) and 11 s (392 k-points) on 4 vCPUs (AMD EPYC).", "r²SCAN single point with band energies, 2 runs (13 atoms, 81 k-points): 8 s (bands at 10 k-points) and 10 s (bands at 98 k-points) on 4 vCPUs (AMD EPYC).", "r²SCAN+SOC single point with band energies, 3 runs (13 atoms, 81 k-points): from 6 s (bands at 27 k-points) to 12 s (bands at 68 k-points) on 16 vCPUs (AMD EPYC), summing to 27 s.", "BoltzTraP2, band interpolation and Boltzmann transport (13 atoms, 12 bands, 134 irreducible k-points): 8 s on 4 vCPUs (AMD EPYC).", "BoltzTraP2, band interpolation and search for valleys (13 atoms, 12 bands, 134 irreducible k-points): 3 s on 4 vCPUs (Intel Xeon).", "Together these used 10 vCPU-minutes."]}}